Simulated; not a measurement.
{"formula": "Zr6MnP2", "space_group": "P-62m", "property": "magnetocrystalline anisotropy and orbital moments", "method": {"name": "r²SCAN with spin–orbit coupling, in the projected form, by second variation, summed by tetrahedra", "program": "dft", "known_error": "On 20 ferromagnetic metals in our tests, given their measured structures and orders, it had the measured easy direction for 16 and the anisotropy constant within a factor of two for 10, but another order can reverse its sign. r²SCAN has no unique form for spins that can tilt. On 60 random magnets with small cells, in the DFT code but with smearing, older PAW data and coarser k-meshes, the spin–orbit part in its multicollinear form, which we trust less, differed from the projected form's by a median of 21%, and had the other sign for 6. In the projected form, second variation came within 10% of self-consistent runs for 56 of the 58 of those that had both."}, "notes": ["The anisotropy is for 0 K, and includes the dipolar energy. We haven't tested the orbital moments against measurements.", "An element's sites are numbered as they come in the structure.", "The remaining notes are on the crystal's structure and ground state.", "r²SCAN can give a metal moments that are too large, or that the real one lacks, and can choose the wrong order."], "values": {"anisotropy_constant_MJ_per_m3": 0.074, "anisotropy_energy_meV_per_magnetic_atom": 0.079, "easy_axis": "c", "hard_axis": "a", "direction_is_clear_of_the_k_point_error": true, "orbital_moments_μB": {"spins along c": {"Zr1": -0.003, "Zr2": -0.005, "Mn": -0.004}, "spins along [120]": {"Zr1": -0.003, "Zr2": -0.004, "Mn": -0.008}}}, "structure": {"cell": {"a": 7.323, "c": 3.688}, "sites": [["Zr", "3f", 0.418, 0, 0], ["Zr", "3g", 0.7467, 0, 0.5], ["Mn", "1a", 0, 0, 0], ["P", "2d", "1/3", "2/3", 0.5]], "relaxed_in": "r²SCAN", "starting_structure": "a calculated one from the Open Quantum Materials Database"}, "ground_state": {"method": "r²SCAN", "program": "dft", "energy_above_hull_meV_per_atom": 92, "magnetic_order": "antiferromagnetic"}, "notes_on_the_results": {"notes": ["In the calculated order, spins are parallel out to 3.69 Å, and opposed in 2/3 of the Mn–Mn pairs at 7.32 Å and in none at 7.38 Å. The real crystal's pattern can be another.", "Spin–orbit coupling is added to the collinear state by second variation. In r²SCAN the spin moments within atomic spheres are Zr1 ±0.05; Zr2 ±0.10 and ±0.06; Mn ±2.67 μB.", "The easiest direction is c. Spins along [120] cost 0.079 meV per magnetic atom more, and along a, the hardest, 0.165. The barrier between the first two is K = 0.074 MJ/m³, to within about 0.013 from the k-points and how they are summed. The order has less symmetry than the crystal, and this is for the domain whose spins are reversed by the shortest step along [110] and kept by that along a.", "In meV per magnetic atom, the energy along [120] less that along c is made of +0.074 from spin–orbit coupling in second variation with smearing, −0.015 from removing the smearing and +0.019 from the dipolar fields between the atoms (without a sample's shape). Half the change in each element's spin–orbit energy is Zr +0.041, Mn +0.027, P +0.000. That splits what two elements cause together equally between them, and would add up to the first part if second order were exact.", "Orbital moments are means over a site's atoms, projected on orthogonalised (Löwdin) atomic orbitals, in second variation, and positive where parallel to the atom's spin.", "The dipolar part is summed over the spin density of the run without spin–orbit coupling. It leaves out each atom's field on itself, taking an atom to be all the points that lie nearest to it. With touching spheres as the atoms, it would be +0.015 meV per magnetic atom, in place of +0.019.", "In its projected form, r²SCAN sees the spin density only along the direction that is being tested, so a tilt of the spins away from that direction has no exchange field.", "The finest k-mesh has 1,200 points. The directions' energies are summed on it by tetrahedra, which have no smearing but converge more slowly with the k-mesh. The density, the spin and orbital moments and the elements' shares have a Gaussian smearing of 0.1 eV. The PAW data and the cutoff, of 528 eV, are the defaults of the DFT code."]}, "run_times": {"this_property": ["r²SCAN single point (18 atoms, 150 k-points, spin-polarised): 39 s on 8 vCPUs (Intel Xeon).", "NumPy and SciPy, dipolar sum over the spin density: 6 s on 8 vCPUs (Intel Xeon).", "r²SCAN single point with force-theorem magnetic anisotropy, continued from the converged state (18 atoms, 150 k-points, 1,200-point k-mesh for the non-self-consistent bands, spin-polarised): 11 min on 8 vCPUs (Intel Xeon).", "Together these used 97 vCPU-minutes."]}}